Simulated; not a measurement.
{"formula": "Rb3PuF7", "space_group": "Cm", "property": "relaxed structure and formation energy", "method": {"name": "r²SCAN", "program": "dft", "known_error": "On compounds of Pa to Cm in our tests, with or without rVV10, it missed over 50 measured formation enthalpies by 0.07 to 0.08 eV per atom and 147 volumes by 2.2% on average."}, "notes": ["A learned potential took the relaxation's first steps, and DFT finished it. No distortion of lower symmetry was looked for, except any that an order of spins or orbitals brings, so the crystal may be unstable against one.", "The values with spin–orbit coupling rest on a further run, with no atom moved and the spins started along c. All the others leave it out. With Pa to Cm we haven't tested the coupling's effect on the formation energy against measurement, and it can differ much between functionals and between programs.", "The hull is built from a list of measured and predicted phases of these elements, in the same method. Most of those were relaxed by a learned potential and then loosely by DFT, which in a few left the potential's cell as it was.", "In our tests the cohesive energies of Th to Cm missed by up to 1 eV per atom.", "The density takes Pu's mass number as 244.", "A label such as Rb1 counts that element's sites, in the structure's order.", "The formation energy is relative to bcc Rb, distorted δ-Pu (not its usual form, antiferromagnetic in r²SCAN, unlike the real metal) and F₂ molecules.", "Our list of phases has no other structure of this formula, so none was compared.", "A partly filled 5f shell has several states in r²SCAN, and a calculation can end in one that is up to 0.1 eV per atom above the lowest, with another gap and another ranking of the magnetic orders.", "The moments on plutonium are the spins alone, without the orbital moment, which opposes the spin and is usually as large or larger. The real moments on plutonium, and their order, may be quite different, or they may vanish.", "Plutonium has no stable isotope, so this crystal is radioactive.", "With spin–orbit coupling a gap in r²SCAN is usually too narrow, so it needn't be nearer the real one than the gap without.", "r²SCAN can choose the wrong magnetic order, or give one to a crystal that really has none."], "caution": "Some of these results are doubtful; see the notes after them.", "values": {"formation_energy_eV_per_atom": -3.448, "energy_above_hull_meV_per_atom": 0, "cohesive_energy_eV_per_atom": 4.51, "band_gap_eV": 1.98, "gap_is_direct": true, "least_direct_gap_eV": 1.98, "density_g_per_cm3": 4.5, "volume_Å3_per_atom": 21.27, "magnetic_order": "ferromagnetic", "kind_of_order_is_decided_in_this_method": false, "net_moment_μB_per_formula_unit": 4.0, "formation_energy_with_spin_orbit_eV_per_atom": -3.463, "band_gap_with_spin_orbit_eV": 1.82, "dimensions_of_bonding": 3, "is_polar": true, "nearest_neighbours_Å": {"Pu–F": 2.22, "Rb–F": 2.75}, "neighbours": {"Rb1": "7 F at 2.75 to 3.02 Å", "Rb2": "7 F at 2.75 to 2.95 Å", "Pu": "7 F (6 at 2.22 and 1 at 2.25 Å)", "F1, F2, F3, F4 and F5": "1 Pu at 2.22 to 2.25 Å and 3 Rb at 2.75 to 3.02 Å"}, "lowest_mixture_of_other_formulas": [{"formula": "Rb2PuF6", "space_group": "Cmcm", "share_of_atoms": 0.818, "formation_energy_eV_per_atom": -3.571, "structure_is_by_analogy": true}, {"formula": "RbF", "space_group": "Fm-3m", "share_of_atoms": 0.182, "formation_energy_eV_per_atom": -2.87, "structure_is_from": "the Materials Project"}], "energy_above_that_mixture_meV_per_atom": -5}, "structure": {"cell": {"a": 8.993, "b": 8.6, "c": 7.395, "beta": 125.09}, "sites": [["Rb", "2a", 0, 0, 0], ["Rb", "4b", 0.0019, 0.265, 0.5154], ["Pu", "2a", 0.4581, 0, 0.9827], ["F", "2a", 0.152, 0, 0.7636], ["F", "2a", 0.3699, 0, 0.2089], ["F", "2a", 0.6305, 0, 0.8564], ["F", "4b", 0.1228, 0.3137, 0.2242], ["F", "4b", 0.3749, 0.2138, 0.778]], "relaxed_in": "r²SCAN", "before_relaxation": {"source": "a calculated one from the Alexandria database", "space_group": "Cm", "cell": {"a": 9.198, "b": 8.716, "c": 7.396, "beta": 125.02}, "sites": [["Rb", "2a", 0, 0, 0], ["Rb", "4b", 0.001, 0.2622, 0.5246], ["Pu", "2a", 0.4628, 0, 0.9952], ["F", "2a", 0.1465, 0, 0.7647], ["F", "2a", 0.3632, 0, 0.2089], ["F", "2a", 0.6374, 0, 0.8806], ["F", "4b", 0.1296, 0.322, 0.2369], ["F", "4b", 0.3673, 0.2084, 0.7831]]}}, "notes_on_the_results": {"notes": ["The relaxed crystal is itself among the listed phases, one from Alexandria.", "The magnetic order is undecided, since the lowest states are too close to rank with confidence.", "The band gap is direct, at a point near k = (0.57, 0, −0.72). Both edges of the gap belong to the majority spin. The valence bands are as high at the zone-boundary point k = (0, 1, 0), to within 0.01 eV. The conduction bands are as low at the zone-boundary point k = (0.5, 0.5, −0.5), to within 0.01 eV. r²SCAN puts the filled 5f levels of plutonium too high and the empty ones too low, so the real gap may be much wider than r²SCAN's, as it was by 1.5 to 2 eV in our tests of three dioxides. Here k is in the reciprocal axes of the conventional cell."]}, "run_times": {"relaxation_and_ground_state": ["The learned potential PET-OMat, first guess at the structure, which DFT may not use (11 atoms): 14 s on 4 vCPUs (Intel Xeon).", "r²SCAN single point, 8 runs (spin-polarised): from 15 s (22 atoms, 18 k-points, light settings) to 2.2 min (22 atoms, 24 k-points, light settings) on 4 vCPUs, summing to 9.4 min.", "r²SCAN single point, 5 runs (spin-polarised): from 24 s (22 atoms, 24 k-points, light settings) to 2.5 min (22 atoms, 90 k-points) on 16 vCPUs (Intel Xeon), summing to 7.2 min.", "r²SCAN relaxation (11 atoms, 36 k-points, spin-polarised, 6 steps): 55 s on 16 vCPUs (Intel Xeon).", "r²SCAN single point with band energies, 2 runs (11 atoms, 180 k-points, spin-polarised): 74 s (bands at 39 k-points) and 94 s (bands at 107 k-points) on 16 vCPUs (Intel Xeon).", "r²SCAN single point with band energies (11 atoms, 32 k-points, bands at 14 k-points, spin-polarised): 40 s on 4 vCPUs (AMD EPYC).", "r²SCAN+SOC single point with band energies, 2 runs (11 atoms, 32 k-points): 2.5 min (bands at 14 k-points) and 5.8 min (with a search for the band edges over many further k-points) on 16 vCPUs (Intel Xeon).", "Together these used 5.8 vCPU-hours."]}}